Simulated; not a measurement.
{"formula": "MgSO3", "space_group": "R-3", "property": "spin–orbit splittings at the band edges", "method": {"name": "r²SCAN with spin–orbit coupling", "program": "dft", "known_error": "In our tests on 11 semiconductors with no atom heavier than tellurium, r²SCAN's split-off energies were typically 5% under the measured ones (in Carrier and Wei, arXiv:cond-mat/0403409), while its gaps are usually too narrow, and its spin splittings have had only one test against measurement (Sakano et al., arXiv:1205.3005)."}, "notes": ["The bands, and so the gap, were made self-consistent with spin–orbit coupling, with no atom moved.", "The crystal has an inversion, which with time reversal keeps every level twofold, so no band's spins are split.", "Coordinates of k are in the reciprocal axes of the conventional cell.", "The remaining notes are on the crystal's structure and ground state.", "The gap in r²SCAN is typically 20 to 30% too narrow, by our tests."], "caution": "The crystal's structure or ground state is in some doubt; see the notes after the results.", "structure": {"cell": {"a": 12.589, "c": 7.743}, "sites": [["Mg", "18f", 0.0439, 0.2721, 0.0852], ["S", "18f", 0.0129, 0.1687, 0.6961], ["O", "18f", 0.0163, 0.7341, 0.3721], ["O", "18f", 0.0402, 0.8551, 0.1191], ["O", "18f", 0.0891, 0.8469, 0.7259]], "relaxed_in": "r²SCAN", "starting_structure": "a calculated one from the Materials Project"}, "values": {"r²SCAN_gap_without_the_coupling_eV": 5.32, "r²SCAN_gap_with_the_coupling_eV": 5.32, "valence_top_at": "zone-boundary point k = (0.5, 0, 0.5)", "conduction_bottom_at": "near k = (0.75, −0.62, 0.5)", "valence_spin_splitting_meV": 0, "valence_spin_splitting_coefficient_α_eV_Å": 0, "conduction_spin_splitting_meV": 0, "conduction_spin_splitting_coefficient_α_eV_Å": 0}, "ground_state": {"method": "r²SCAN", "program": "dft", "energy_above_hull_meV_per_atom": 76, "magnetic_order": "none"}, "notes_on_the_results": {"notes": ["Without the coupling, neither edge is a threefold level that lies clear of the other bands, so no split-off energy is given.", "The remaining notes are on the crystal's structure and ground state.", "Learned potentials relaxed some other structures of this formula and put them higher, and DFT didn't calculate them, so one may still be lower."]}, "run_times": {"this_property": ["r²SCAN+SOC single point with band energies (30 atoms, 3×3×3 k-mesh, with a search for the band edges over many further k-points): 16 s on 16 vCPUs (AMD EPYC)."]}}